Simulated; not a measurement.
{"material": "amorphous SiO₂/largely crystalline HfO₂ with an oxide layer of 75% Th and 25% Al", "family": "dipole layers between amorphous silica and largely crystalline hafnia", "design": {"dopant": "Th", "codopant": "Al", "share": 25}, "added_cations_1e14_per_cm2": {"Al": 1.81, "Th": 5.44}, "method": "Learned potentials made this structure. NEP89 quenched the two films, and PET-MAD relaxed them, and then, with every mass set to 25 u, melted the middle of the stack at 5000 K, held it at 3200 K for 4.5 ps, cooled it to 1400 K in 9 ps and then to 100 K, and relaxed it. r²SCAN at 500 eV (PAW, Γ point, dipole correction) then relaxed it for up to 12 steps, towards 0.12 eV/Å. Atoms tagged 0 stayed where the potentials put them, and those tagged 2 moved as one body. The undoped stacks' and crystalline oxides' values were calculated beforehand in the DFT code, with the same PAW files. A threshold shift is the vacuum step of a blank, which is the same stack with a layer of HfO₂, less this stack's.", "check_against_measurements": "This method missed its check: for six elements, differences between mean shifts were 0.32 V off, where 0.25 was allowed and predicting no change gives 0.44. That supports a large change's direction, and not its size. The other quantities are unchecked. Measured with Al alone, in other stacks: +40 mV for each 10¹⁴/cm² (Suarez-Segovia et al., IEEE Electron Device Letters), and +0.12 V for 0.56 nm of its oxide (Zheng et al., IEEE Transactions on Electron Devices, 2022). No measured shift was compared for Th.", "limits": "There is no silicon channel, gate metal or fixed charge, and the layer was put at the interface by hand. The potentials have no explicit long-range electrostatics. PET-MAD's energies favour large dipoles more than r²SCAN's do, so it probably exaggerates differences between layers. The slab's free faces can set its gap. The melt's height is fixed by an assumed volume for each oxide, which the added thickness mostly repeats.", "note": "This is one small glass. Its step scatters from glass to glass by 0.6 to 1.2 V, depending on the layer, so only the mean of many is a prediction. A state's shares are as the DFT code divides it among the atoms, and another division would give other shares.", "zero_of_the_shifts": "The blank only adds HfO₂ to HfO₂, which should shift nothing, yet its vacuum step lies 0.26 ± 0.05 V from that of the stack with no layer, for an unknown cause. So the zero of these shifts is unsure by about that much, and those from the blank were mostly more negative than the measured ones. This layer's mean shift is negative from the blank and positive from the stack with no layer, so the calculation doesn't show which way it moves a threshold.", "threshold_shift_of_all_cells_V": {"mean": -0.252, "standard_error": 0.064, "cells": 127, "mean_from_the_stack_with_no_layer": 0.019}, "r2SCAN": {"vacuum_step_hafnia_less_silica_eV": -0.847, "slab_gap_eV": 4.248, "highest_filled_state_shares": {"Si": 0.0, "O": 0.93, "Hf": 0.06, "Th": 0.01, "Al": 0.0}, "lowest_empty_state_shares": {"Si": 0.03, "O": 0.5, "Hf": 0.11, "Th": 0.34, "Al": 0.02}, "threshold_shift_V": -1.236, "largest_force_left_eV_per_angstrom": 0.103, "dopants": {"Al": {"effective_coordination_number": 3.99, "oxygen_bond_angstrom": 1.774, "share_of_its_oxygens_on_Si": 0.12, "share_of_its_oxygens_on_Hf": 0.62}, "Th": {"effective_coordination_number": 5.5, "oxygen_bond_angstrom": 2.325, "share_of_its_oxygens_on_Si": 0.34, "share_of_its_oxygens_on_Hf": 0.55}}, "Si_O_Si_bridges": 43, "oxygens_on_one_Si": 10, "O_O_bonds": 0}, "structure_from_the_learned_potentials": {"cell_angstrom": [10.5, 10.5, 29.0], "elements": "Si Si Si O O Si O Si O O O O O Si O Si O Si O O O Si O O Si O O O O O Si Si Si O Si Si O Si O O O O Si O Si O O O O O Si Si O O O Si Si O O O Si O O Si O O O O O O O O Hf O O O Hf O O O O O O O O O O O Hf Hf O O O O Hf O Hf Hf Hf Hf Hf O O O O Hf O Hf O Hf Hf O O O O Hf O O Hf O Hf Hf Hf O O Hf Hf O Hf Hf O O O O Hf O O O O O O O O O O Th O O Th Al O O Th O O O O O Th O O Th O Th O O Al", "tags": "10000010011110101010001000001111110011000001101000111111111011110110100012221221221222211111122111212121121212221121112221122111221221211122122111111111111111111111111", "positions_angstrom": [[3.434, 6.26, 11.708], [4.351, 6.326, 8.612], [2.448, 8.462, 7.763], [2.838, 4.144, 5.923], [7.627, 9.33, 5.066], [5.653, 1.527, 7.513], [5.089, 0.838, 8.813], [7.677, 0.293, 5.76], [6.146, 0.677, 6.193], [6.579, 0.676, 11.274], [0.18, 3.701, 12.115], [3.9, 6.238, 10.162], [4.712, 6.06, 12.689], [7.079, 5.138, 5.866], [8.868, 0.613, 12.41], [1.261, 4.443, 6.173], [1.787, 3.456, 10.107], [0.442, 7.311, 6.114], [4.741, 9.44, 10.489], [1.574, 8.473, 6.38], [0.241, 3.421, 5.372], [9.214, 2.897, 5.688], [8.866, 5.454, 11.782], [8.537, 1.519, 5.029], [8.112, 7.9, 5.696], [5.745, 7.101, 8.454], [7.882, 7.853, 7.317], [10.353, 6.924, 7.565], [9.715, 4.005, 9.727], [8.128, 2.901, 11.518], [0.365, 7.244, 9.124], [8.07, 1.288, 11.156], [8.694, 6.934, 11.093], [1.015, 5.914, 9.781], [7.291, 6.694, 8.306], [4.309, 4.074, 6.602], [4.21, 0.501, 12.496], [9.158, 0.861, 14.007], [3.362, 9.729, 8.111], [4.557, 2.524, 6.914], [8.149, 4.062, 5.304], [8.451, 0.153, 7.178], [8.473, 1.536, 8.046], [9.923, 7.723, 10.361], [3.966, 10.406, 9.438], [7.405, 5.312, 7.457], [1.434, 8.428, 9.022], [3.285, 7.091, 7.678], [7.002, 2.208, 8.116], [9.685, 7.836, 5.261], [5.424, 10.141, 11.826], [9.302, 3.978, 11.303], [7.773, 6.59, 9.813], [2.582, 4.895, 12.189], [10.471, 2.971, 18.437], [0.312, 2.797, 15.405], [2.754, 0.836, 11.886], [8.754, 1.148, 9.653], [7.993, 2.959, 18.041], [4.376, 4.826, 8.036], [1.735, 3.594, 11.721], [5.872, 9.045, 12.873], [2.508, 2.37, 12.413], [0.736, 4.391, 9.322], [0.984, 4.418, 7.793], [2.865, 0.763, 10.257], [6.173, 5.044, 14.876], [9.368, 2.627, 7.286], [8.032, 1.374, 15.066], [7.318, 6.586, 5.131], [1.026, 5.926, 5.535], [5.529, 4.662, 5.676], [1.176, 9.636, 19.876], [3.814, 6.336, 22.148], [6.302, 1.09, 23.907], [3.815, 9.836, 22.15], [6.698, 2.618, 19.717], [6.344, 6.336, 21.951], [1.097, 6.332, 21.972], [5.166, 4.653, 20.255], [6.301, 4.588, 23.905], [3.502, 1.082, 23.968], [5.319, 7.884, 15.612], [8.742, 8.084, 23.971], [1.056, 4.583, 23.928], [6.302, 8.093, 23.901], [9.071, 2.829, 22.156], [0.644, 1.449, 16.349], [6.518, 9.856, 19.774], [3.84, 8.037, 18.714], [8.358, 9.327, 17.056], [7.718, 4.494, 20.036], [5.175, 1.09, 20.266], [6.344, 9.843, 21.946], [2.353, 6.333, 23.551], [2.806, 6.614, 14.762], [1.187, 6.356, 19.869], [9.152, 4.594, 18.578], [10.189, 1.081, 22.451], [6.851, 7.818, 17.203], [7.594, 9.834, 23.535], [2.473, 9.396, 14.753], [1.098, 9.834, 21.97], [5.151, 8.151, 20.376], [0.035, 6.055, 18.155], [2.353, 2.832, 23.551], [3.571, 0.919, 16.464], [10.186, 4.581, 22.453], [2.39, 4.644, 20.105], [7.594, 6.334, 23.538], [2.353, 9.833, 23.552], [9.071, 9.832, 22.154], [2.815, 8.384, 16.948], [10.374, 4.648, 20.329], [6.346, 2.832, 21.948], [1.282, 2.928, 19.89], [2.892, 10.232, 18.751], [5.394, 9.255, 18.064], [7.594, 2.83, 23.537], [3.502, 8.083, 23.967], [4.933, 4.586, 22.432], [3.857, 4.531, 18.636], [6.575, 6.226, 19.821], [1.098, 2.828, 21.969], [3.817, 2.835, 22.152], [2.005, 10.326, 16.644], [4.424, 1.156, 18.198], [1.519, 10.414, 12.321], [4.932, 8.087, 22.429], [4.934, 1.086, 22.431], [0.417, 9.85, 17.979], [1.057, 8.085, 23.928], [8.74, 4.58, 23.969], [10.44, 8.071, 20.313], [10.187, 8.084, 22.453], [7.986, 0.932, 20.033], [0.332, 1.02, 20.196], [7.437, 8.106, 19.3], [1.058, 1.085, 23.928], [8.744, 1.08, 23.97], [9.723, 3.866, 16.056], [9.072, 6.333, 22.159], [3.5, 4.585, 23.966], [6.508, 0.914, 18.154], [2.482, 7.509, 12.034], [6.529, 7.107, 13.716], [5.21, 6.498, 18.302], [0.182, 7.615, 15.348], [6.96, 3.209, 15.936], [9.246, 8.601, 15.694], [1.57, 3.768, 15.011], [10.289, 2.018, 14.067], [9.222, 0.924, 18.026], [2.973, 2.574, 18.823], [5.376, 3.122, 18.098], [7.925, 7.465, 15.445], [8.276, 7.807, 12.337], [7.68, 5.975, 17.903], [3.941, 4.289, 14.447], [5.166, 2.628, 14.963], [2.435, 8.03, 20.138], [1.33, 5.815, 16.31], [2.615, 6.279, 18.32], [1.026, 8.557, 13.278], [3.478, 4.618, 16.603], [9.714, 9.879, 14.51], [3.583, 8.084, 15.393]]}, "structure_after_r2SCAN": {"cell_angstrom": [10.5, 10.5, 29.0], "elements": "Si Si Si O O Si O Si O O O O O Si O Si O Si O O O Si O O Si O O O O O Si Si Si O Si Si O Si O O O O Si O Si O O O O O Si Si O O O Si Si O O O Si O O Si O O O O O O O O Hf O O O Hf O O O O O O O O O O O Hf Hf O O O O Hf O Hf Hf Hf Hf Hf O O O O Hf O Hf O Hf Hf O O O O Hf O O Hf O Hf Hf Hf O O Hf Hf O Hf Hf O O O O Hf O O O O O O O O O O Th O O Th Al O O Th O O O O O Th O O Th O Th O O Al", "tags": "10000010011110101010001000001111110011000001101000111111111011110110100012221221221222211111122111212121121212221121112221122111221221211122122111111111111111111111111", "positions_angstrom": [[3.568, 6.236, 11.723], [4.351, 6.326, 8.612], [2.448, 8.462, 7.763], [2.838, 4.144, 5.923], [7.627, 9.33, 5.066], [5.653, 1.527, 7.513], [5.108, 0.828, 8.811], [7.677, 0.293, 5.76], [6.146, 0.677, 6.193], [6.718, 0.553, 11.31], [0.237, 3.714, 12.137], [3.926, 6.192, 10.152], [4.88, 5.917, 12.615], [7.079, 5.138, 5.866], [9.079, 0.6, 12.332], [1.261, 4.443, 6.173], [1.849, 3.499, 10.12], [0.442, 7.311, 6.114], [4.776, 9.442, 10.482], [1.574, 8.473, 6.38], [0.241, 3.421, 5.372], [9.214, 2.897, 5.688], [8.903, 5.45, 11.788], [8.537, 1.519, 5.029], [8.112, 7.9, 5.696], [5.745, 7.101, 8.454], [7.882, 7.853, 7.317], [10.353, 6.924, 7.565], [9.764, 3.996, 9.745], [8.186, 2.869, 11.531], [0.365, 7.25, 9.116], [8.168, 1.249, 11.155], [8.697, 6.918, 11.068], [1.031, 5.936, 9.779], [7.291, 6.694, 8.306], [4.309, 4.074, 6.602], [4.344, 0.581, 12.453], [9.361, 0.82, 13.932], [3.362, 9.729, 8.111], [4.557, 2.524, 6.914], [8.149, 4.062, 5.304], [8.451, 0.153, 7.178], [8.473, 1.536, 8.046], [9.898, 7.724, 10.321], [3.984, 10.402, 9.44], [7.405, 5.312, 7.457], [1.429, 8.438, 9.016], [3.285, 7.091, 7.678], [7.002, 2.208, 8.116], [9.685, 7.836, 5.261], [5.487, 10.092, 11.833], [9.351, 3.965, 11.319], [7.788, 6.522, 9.797], [2.602, 4.961, 12.211], [10.763, 2.894, 18.399], [0.478, 2.717, 15.406], [2.861, 0.887, 11.896], [8.795, 1.151, 9.628], [8.251, 2.856, 18.071], [4.376, 4.826, 8.036], [1.798, 3.642, 11.735], [5.793, 8.952, 12.89], [2.626, 2.436, 12.408], [0.776, 4.405, 9.331], [0.984, 4.418, 7.793], [2.906, 0.782, 10.264], [6.34, 4.977, 14.814], [9.368, 2.627, 7.286], [8.184, 1.331, 14.917], [7.318, 6.586, 5.131], [1.026, 5.926, 5.535], [5.529, 4.662, 5.676], [1.458, 9.533, 19.875], [4.099, 6.23, 22.138], [6.586, 0.984, 23.897], [4.099, 9.73, 22.14], [6.964, 2.534, 19.717], [6.628, 6.231, 21.94], [1.381, 6.226, 21.961], [5.443, 4.565, 20.222], [6.585, 4.482, 23.894], [3.786, 0.976, 23.958], [5.575, 7.876, 15.646], [9.026, 7.978, 23.96], [1.34, 4.477, 23.917], [6.586, 7.987, 23.89], [9.355, 2.723, 22.146], [0.878, 1.36, 16.321], [6.799, 9.772, 19.787], [4.121, 7.951, 18.718], [8.616, 9.282, 17.029], [7.998, 4.422, 20.035], [5.439, 0.982, 20.266], [6.628, 9.737, 21.936], [2.638, 6.228, 23.541], [3.114, 6.648, 14.716], [1.469, 6.247, 19.871], [9.416, 4.501, 18.566], [10.473, 0.975, 22.44], [7.123, 7.755, 17.195], [7.879, 9.728, 23.525], [2.744, 9.409, 14.77], [1.382, 9.728, 21.96], [5.433, 8.031, 20.363], [0.347, 5.929, 18.13], [2.637, 2.726, 23.54], [3.836, 0.824, 16.47], [10.47, 4.475, 22.443], [2.668, 4.527, 20.086], [7.878, 6.228, 23.527], [2.637, 9.728, 23.541], [9.355, 9.726, 22.144], [3.042, 8.266, 16.931], [10.652, 4.544, 20.317], [6.63, 2.726, 21.938], [1.55, 2.827, 19.875], [3.164, 10.121, 18.751], [5.64, 9.214, 18.075], [7.878, 2.725, 23.527], [3.786, 7.978, 23.957], [5.217, 4.48, 22.421], [4.128, 4.386, 18.618], [6.849, 6.143, 19.798], [1.383, 2.722, 21.958], [4.101, 2.729, 22.142], [2.251, 10.27, 16.66], [4.722, 1.017, 18.189], [1.663, 10.465, 12.396], [5.216, 7.981, 22.419], [5.218, 0.98, 22.42], [0.676, 9.77, 17.99], [1.342, 7.979, 23.918], [9.024, 4.475, 23.958], [10.723, 7.962, 20.301], [10.471, 7.978, 22.443], [8.255, 0.849, 20.075], [0.596, 0.924, 20.187], [7.71, 8.034, 19.278], [1.342, 0.979, 23.918], [9.028, 0.974, 23.959], [9.725, 3.602, 16.014], [9.356, 6.227, 22.148], [3.785, 4.479, 23.956], [6.81, 0.814, 18.182], [2.727, 7.559, 12.029], [6.638, 7.048, 13.728], [5.516, 6.446, 18.262], [0.437, 7.646, 15.358], [7.228, 3.164, 15.905], [9.452, 8.576, 15.644], [1.683, 3.787, 15.108], [10.532, 1.938, 14.036], [9.494, 0.844, 18.074], [3.242, 2.447, 18.819], [5.641, 3.003, 18.091], [8.153, 7.415, 15.396], [8.226, 7.818, 12.266], [7.969, 5.887, 17.878], [4.153, 4.153, 14.423], [5.4, 2.555, 14.957], [2.712, 7.931, 20.138], [1.725, 5.918, 16.347], [2.932, 6.19, 18.351], [1.283, 8.558, 13.318], [3.752, 4.561, 16.574], [9.881, 9.826, 14.431], [3.862, 8.118, 15.377]]}, "run_times": ["melt and quench of 2 cells with the learned potential PET-MAD, 64 runs (167 atoms): 3,600 to 5,682 s each on 4 vCPUs (AMD EPYC).", "r²SCAN relaxation, 127 runs (167 atoms): 162 to 1,112 s each on 16 vCPUs (AMD EPYC, Intel Xeon).", "HSE06 single point, 4 runs (167 atoms): 688 to 862 s each on 16 vCPUs (AMD EPYC, Intel Xeon)."]}